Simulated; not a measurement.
{"fragment": "CCHC", "formula": "C3H", "face": "Ir(111)", "about": "Part of a network of reactions for the thermal atomic layer deposition of Ir on itself. The slab was cut from the crystal at rev-vdW-DF2's lattice (a = 3.859 Å), and is 11.1 Å thick, with its lowest 67% of atoms held. In rev-vdW-DF2's tests of this slab with Cl, CO and an adatom, a finer k-mesh than the energies' moved an energy of adsorption by up to 0.02 eV (1.0%), a wider cell (where the site was the same) by 0.05 eV (2.3%), and more held layers by 0.06 eV (2.9%), where the percentages are of those energies' mean size.", "method": "Plane-wave PAW DFT. rev-vdW-DF2 made the structures and vibrations, from starts that learned potentials proposed, and r²SCAN+rVV10, optB88-vdW and RPBE are single points on those structures. optB88-vdW is close kin to rev-vdW-DF2, so their agreement shows little, and RPBE has no dispersion, so it binds large fragments too weakly. A star marks what is adsorbed. Each fragment is alone in its cell on a clean face, where a film that grows is crowded and rough. Energies are electronic, with no zero-point energy unless they say so. The slab is Ir96, with its lowest 64 atoms held, in a cell of 1.03 nm² by 27.5 Å, with a dipole correction. Its k-mesh is 2×2 shifted for structures and 3×3 shifted for energies, which are extrapolated from a Gaussian smearing of 0.2 eV. Each energy had a search for lower electronic states. rev-vdW-DF2's also tested for a magnet, and the other methods have spin only where it found one. Free molecules and solids were relaxed in rev-vdW-DF2 too, in cells and meshes of their own, and each method has one cutoff for them and the slab. Atoms count as bonded within 1.22 times the sum of their covalent radii plus 0.1 Å, and hollows of different stacking aren't told apart. Wavenumbers are with the slab held still, so by the reduced mass the stretch of a bond to one of its atoms is too low, by up to about half where that atom is much the lighter.", "search": "The learned potential PET-MAD relaxed 112 starts, which were made by docking it at random sites. It then tried 64 changes to the lowest. Another learned potential relaxed 144 more starts. DFT relaxed 2 of the proposed structures.", "known_errors": ["Against 9 binding energies of H, O and small molecules on Ru, Rh and Ir, derived from measurements, the mean absolute error was 0.33 eV (29% of the mean size) in rev-vdW-DF2, 0.49 (43%) in r²SCAN+rVV10, 0.33 (29%) in optB88-vdW and 0.29 (25%) in RPBE. In rev-vdW-DF2, all of them were too strong. RPBE's error is mostly that of NH₃ and two alkanes, which it binds too weakly or not at all. In rev-vdW-DF2, 7 differences between them of over 0.2 eV (0.61 on average) were 25% off, and 100% had the right sign. So rev-vdW-DF2 missed our pass mark (0.2 eV and 25%, with differences under 50% off and 85% right in sign). Trends between faces are barely tested. No measured case had a halogen, a precursor or a large ligand, or was on Mo or a compound.", "A random 75 early fragments were searched again, about three times as hard and from another seed. In rev-vdW-DF2 that found a state over 0.1 eV lower (3% of a mean formation energy) in 6 of them, by at most 0.8 eV. The larger ones among them had had about 50 to 65 starts on PET-MAD, where later ones have 112."], "first_starts_that_became_something_else_on_PET-MAD": {"CHCC*": 5, "cyclo[CCCH]*": 3}, "formation_energy_eV": {"reaction": "3 CH4(g) → CCHC* + 5.5 H2(g)", "rev-vdW-DF2": 3.79, "r²SCAN+rVV10": 4.07, "optB88-vdW": 3.97, "RPBE": 4.81, "range": "1.02 eV, 25% of their mean size (0.28 eV without RPBE)", "signs": "agree"}, "in_rev-vdW-DF2": {"bonded": "C to 3 Ir (×2); C to 1 Ir", "bonds_to_the_slab_Å": {"C1–Ir(s)": [1.99, 2.09, 2.1], "C2–Ir(s)": [2.14], "C4–Ir(s)": [1.99, 2.1, 2.1]}, "own_bonds_Å": {"C1–C2": 1.48, "C2–H3": 1.09, "C2–C4": 1.47}, "bader_charge_e": -0.66, "bader_charges_e": {"C1": -0.36, "C2": -0.04, "H3": 0.1, "C4": -0.36}, "work_function_eV": {"clean": 5.75, "with_it": 5.41}, "d_band_centre_of_the_bonded_atoms_when_clean_eV": -2.13, "largest_move_of_a_slab_atom_Å": 0.18, "wavenumbers_cm-1": "306 342 443 507 529 545 634 832 1011 1075 1171 3066", "poses_and_their_eV_above_it_on_the_structures_mesh": [["C to 3 Ir (×2); C to 1 Ir", 0.0], ["C to 3 Ir (×2); C to 1 Ir", 0.07]], "structure_Å": "C1 0.00 0.00 1.32; C2 -1.23 -0.45 2.01; H3 -1.22 -1.19 2.80; C4 -2.45 0.00 1.32; Ir(s) -1.23 -1.02 -0.05; Ir(s) 1.50 -0.90 0.18; Ir(s) 0.13 1.55 0.08; Ir(s) -3.96 -0.90 0.17; Ir(s) -2.61 1.54 0.07"}, "run_times": ["a search for a fragment's poses with the learned potential PET-MAD (100 atoms): 433 s on 16 vCPUs (AMD EPYC).", "relaxations with a learned potential, and not DFT (100 atoms): 23 s on one shared H100.", "rev-vdW-DF2 relaxation of a slab, 3 runs (96 to 100 atoms): 58 to 148 s each on 16 vCPUs (AMD EPYC).", "rev-vdW-DF2 single point on a slab, with a search for lower electronic states, 3 runs (96 to 100 atoms): 30 to 675 s each on 16 vCPUs (AMD EPYC).", "r²SCAN+rVV10 single point on a slab, with a search for lower electronic states, 2 runs (96 to 100 atoms): 206 to 354 s each on 16 vCPUs (AMD EPYC).", "optB88-vdW single point on a slab, with a search for lower electronic states, 2 runs (96 to 100 atoms): 52 to 114 s each on 16 vCPUs (AMD EPYC).", "RPBE single point on a slab, with a search for lower electronic states, 2 runs (96 to 100 atoms): 39 to 100 s each on 16 vCPUs (AMD EPYC).", "rev-vdW-DF2 force constants of an adsorbate by finite differences in the DFT code (100 atoms): 739 s on 16 vCPUs (AMD EPYC)."]}